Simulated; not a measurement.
{"formula": "Y2Fe2Al", "space_group": "Immm", "property": "orbital make-up of the electronic states", "method": {"name": "r²SCAN, with Löwdin's projections of the states", "program": "our DFT code", "known_error": "In our tests on 61 crystals, our DFT code and VASP agreed within 0.05 eV on a centre and 1 point on a share nine times in ten, but another choice of orbitals often changes a share by 10 to 60% of itself, and typically moves a centre by 0.1 eV, or by 0.3 for an early metal's d and 0.7 for a metal's p."}, "notes": ["Our DFT code projects the states on free atoms' orbitals, made orthogonal by Löwdin's method, and our own script averages over energy, so counts and shares are approximate.", "A shell's centre is the mean energy of the middle 80% of its filled states, over all its element's atoms, and its marks are the means around their 10% and 90% points. Its count includes its share of the bonds, so a formally empty shell has one too.", "Energies are from the Fermi level, and states are counted down to −12 eV, or −17 for Y 4d and Al 3p. A shell may have gaps between its marks, so its centre is a mean and needn't be a level. Weight in a distant band can pull a mark far out, and the centre too.", "Densities of states are of both spins, and are converged to about 5%, except beside narrow peaks and in dips. Those at the Fermi level are averaged over about 0.1 eV, so beside a steep edge they take in its tail.", "The rest of the states lies in shells that aren't named, such as most elements' outer s, or in no orbital, as between the atoms. Most metals' empty p shells aren't projected on, so their neighbours' counts and shares take in part of that weight.", "The d shell of Y is wide enough to take in part of the neighbours' states, so its weight in the filled states and at the Fermi level can be too high.", "The remaining notes are on the crystal's structure and ground state.", "r²SCAN puts the magnetic metals Cr, Fe and Co too low in energy beside many of their compounds, so one that has been made can seem unstable, most of all where that element is among its competing phases.", "r²SCAN can give a metal moments that are too large, or that the real one lacks, and can choose the wrong order."], "values": {"filled_shells": {"Y 4d": {"electrons_per_atom": 2.2, "centre_eV": -1.86, "lower_mark_eV": -4.4, "upper_mark_eV": -0.5}, "Fe 3d": {"electrons_per_atom": 6.8, "centre_eV": -2.31, "lower_mark_eV": -3.6, "upper_mark_eV": -0.7}, "Al 3p": {"electrons_per_atom": 2.5, "centre_eV": -2.46, "lower_mark_eV": -4.4, "upper_mark_eV": -0.6}}, "states_at_the_fermi_level_per_eV_per_atom": 0.68, "mean_states_per_eV_per_atom_in_ranges_from_the_fermi_level": {"−1.5 to 0 eV": 0.98, "−0.3 to 0 eV": 0.45, "0 to 0.3 eV": 0.79, "0 to 1.5 eV": 0.99}, "shares_at_the_fermi_level_percent": {"Fe 3d": 36, "Y 4d": 30, "Al 3p": 17, "the rest": 16}, "states_at_the_fermi_level_per_eV_per_atom_of_its_element": {"Y 4d": 0.52, "Fe 3d": 0.61, "Al 3p": 0.59}}, "structure": {"cell": {"a": 4.292, "b": 5.339, "c": 8.747}, "sites": [["Y", "4i", 0, 0, 0.3038], ["Fe", "4g", 0, 0.2666, 0], ["Al", "2b", 0, 0.5, 0.5]], "relaxed_in": "r²SCAN", "starting_structure": "a calculated one from the Alexandria database"}, "ground_state": {"method": "r²SCAN", "program": "our DFT code", "energy_above_hull_meV_per_atom": 109, "magnetic_order": "antiferromagnetic"}, "notes_on_the_results": {"notes": ["Within 1.5 eV of the Fermi level the density of states, per eV and atom and averaged over about 0.1 eV, is highest (1.89) at −0.65 eV. It stays above half of that from −1.23 to −0.48 eV. Within 1.5 eV of the Fermi level it is lowest (0.40) at −0.15 eV."]}, "run_times": {"this_property": ["Our DFT code, r²SCAN single point with density of states (10 atoms, 224 k-points, 1,440-point k-mesh for the density of states, spin-polarised): 31 s on 16 vCPUs (AMD EPYC)."]}}